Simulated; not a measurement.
{"formula": "Ba2InGaO5", "space_group": "Imma", "property": "point defect", "of": {"defect": "Ba vacancy"}, "method": {"name": "DD-RSH-CAM supercell at one k-point, with the atoms held where r²SCAN left them after a search in PBEsol, and corrected for its size", "program": "VASP 6.6.1, with our DFT code for the band gap and the permittivities, and pydefect 0.10.1 for the correction", "known_error": "This sort of defect wasn't checked systematically, but donors' levels deeper than 0.1 eV were 0.4 eV from measured ones on average, and anion vacancies' 0.2 eV."}, "notes": ["Charges from +2 to −2 were calculated, in a supercell of 90 atoms whose images lie 12.2 Å apart. There, at one mean-value k-point, away from Γ, VASP relaxed 59 defect structures with PBEsol, and then, with r²SCAN, the best at each charge that the defect held. A relaxation stops, often at its first step in the second functional, once it is predicted to gain under 4 meV more in the first or 8 meV in the second, and that gain is counted. One that runs out of steps may have up to 50 meV left. The size correction (after Kumagai and Oba) uses a static permittivity of 14.2 to 20.0 by axis.", "At a charge of 0 or above, the vacancy's holes can bond the anions around it in many ways. So further starting structures brought those anions together, or moved one towards the empty site. The most promising new structures, if any, were also relaxed in r²SCAN, and count where it finds them clearly lower. A still lower one isn't ruled out.", "Only the nearest neighbours are listed, so longer bonds may be left out.", "In our tests on nine oxides of Zn, Cd or main-group metals, DD-RSH-CAM's gap was always wider than the measured one, by 0.7 eV on average. So this gap may be too wide, and levels may lie nearer one edge or both than is given.", "The remaining notes are on the crystal's structure and ground state.", "The gap of an oxide of Zn, Cd, In or tetravalent Sn in r²SCAN is often half the real one."], "caution": "Some of these results are doubtful; see the notes after them.", "structure": {"cell": {"a": 5.939, "b": 15.535, "c": 6.136}, "sites": [["Ba", "8h", 0, 0.1191, 0.5057], ["In", "4a", 0, 0, 0], ["Ga", "4e", 0, 0.25, 0.0651], ["O", "4c", 0.25, 0.25, 0.25], ["O", "8g", 0.25, 0.0113, 0.25], ["O", "8h", 0, 0.1459, 0.9296]], "relaxed_in": "r²SCAN", "starting_structure": "a calculated one from the Materials Project"}, "values": {"host_band_gap_eV": 4.13, "stable_charges": [2, 1, -1, -2], "further_charges_may_be_stable": true, "transition_levels": [{"charges": "+2/+1", "above_valence_band_eV": 0.64, "below_conduction_band_eV": 3.49}, {"charges": "+1/-1", "above_valence_band_eV": 0.85, "below_conduction_band_eV": 3.28}, {"charges": "-1/-2", "above_valence_band_eV": 1.25, "below_conduction_band_eV": 2.88}]}, "ground_state": {"method": "r²SCAN", "program": "our DFT code", "energy_above_hull_meV_per_atom": 0, "magnetic_order": "none"}, "notes_on_the_results": {"notes": ["VASP then ran DD-RSH-CAM on five of the defect's structures and on the perfect cell, with the atoms held. Those are the states that were stable in r²SCAN or might become so, and the hybrid hasn't tested any other charge. The valence-band top is the perfect cell's highest level, moved by r²SCAN's step from its k-point to the true top, and the gap of 4.1 eV is DD-RSH-CAM's by our DFT code. DD-RSH-CAM's share of exact exchange falls from 100% at short range to 25% at long range, which is the inverse of the crystal's electronic permittivity, and is half way between at 0.3 Å.", "As the Fermi level rises through the gap, the defect's charge goes from +2 to +1, then −1, then −2. (+2/+1) lies 0.64 eV above the valence-band top and 3.49 eV below the conduction-band bottom. (+1/−1) lies 0.85 eV above the valence-band top and 3.28 eV below the conduction-band bottom. It takes more than one electron at once, but there the charge 0 lies 0.01 eV higher, so near that a negative U isn't shown. (−1/−2) lies 1.25 eV above the valence-band top and 2.88 eV below the conduction-band bottom.", "Counting from the valence-band top, the study from r²SCAN's energies, in HSE06's gap of 2.9 eV, has (0/−1) not settled; (−1/−2) at 0.61 eV. That puts (−1/−2) 2.29 eV below HSE06's conduction-band bottom. That study's energy at a charge of −1 isn't plain r²SCAN's, whose self-interaction tends to spread a carrier. The trapped hole's energy is taken from its orbital, as calculated in the same structure without that carrier.", "At a charge of −2, its 9 nearest O (at first 2.63 to 3.02 Å away) move about 0.15 Å outwards. At a charge of −1, with one unpaired electron and 84% of the atoms' spin on one O, its 9 nearest O (at first 2.63 to 3.02 Å away) move by up to 0.2 Å outwards. At a charge of +1, with one unpaired electron and 95% of the atoms' spin on two O, one O atom nearby moves 2.0 Å towards the site, and then has 1 O at 1.37 Å. At a charge of +2, one O atom nearby moves 2.0 Å towards the site, and then has 2 O at 1.45 to 1.48 Å, while one other O atom moves 1.2 Å towards the site.", "At a charge of +1, DD-RSH-CAM leaves a force of 2.5 eV/Å, net of any in the perfect cell, on an atom, so that state might gain up to some tenths of an eV by relaxing. With self-interaction taken out, the study in r²SCAN traps a hole 0.61 eV from the valence-band top, at a charge of −1. Methods can differ by half an eV or more on such a carrier, even on one structure.", "The remaining notes are on the crystal's structure and ground state.", "The crystal's relaxation began in space group Ima2 with 18 atoms in the primitive cell, and ended within 0.03 Å of the higher symmetry of space group Imma."]}, "run_times": {"this_property": ["Our DFT code, r²SCAN DFPT permittivity and Born charges with their ground state (18 atoms, 64 k-points, further k-points of its own for the field's response): 46 s on 16 vCPUs (Intel Xeon).", "Our DFT code, RPA@r²SCAN dielectric matrix at one q-point with its ground state (18 atoms, 4 k-points, 1,181 empty bands, 150 eV screening cutoff): 39 s on 16 vCPUs (AMD EPYC).", "Our DFT code, DD-RSH-CAM single point (18 atoms, 32 k-points): 95 s on 16 vCPUs (AMD EPYC).", "Our DFT code, r²SCAN single point, 2 runs (18 atoms): 20 s (32 k-points) and 43 s (144 k-points) on 4 vCPUs (AMD EPYC).", "Our DFT code, HSE06 single point (18 atoms, 32 k-points): 62 s on 16 vCPUs (AMD EPYC).", "Our DFT code, r²SCAN single point with band energies (18 atoms, 64 k-points, bands at 4 k-points): 27 s on 4 vCPUs (AMD EPYC).", "Our DFT code, r²SCAN DFPT Γ-point phonons, permittivity and Born charges with their ground state (18 atoms, 64 k-points, further k-points of its own for the field's response): 2.1 min on 16 vCPUs (Intel Xeon).", "pydefect, finite-size charge corrections, 55 runs: 2 to 5 s each on 4 vCPUs, summing to 2.5 min.", "Its runs, timed or not, include those on the perfect crystal, and the semilocal search for the defect's structures."]}}